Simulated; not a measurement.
{"material": "Re(0001) on W-ended W₂B(001) (CuAl₂ structure)", "family": "metal films on borides", "design": {"metal": "Re(0001)", "substrate": "W2B(001):W"}, "interface": "Re(0001) on W-ended W₂B(001) (CuAl₂ structure)", "metal_structure": "hcp", "model": "A clean film on a clean face, at 0 K. It is strained to a common cell with at least six of its atoms to a layer, and never to a smaller one or a multiple of that, even where the two lattices match, so it usually meets the face at many different sites. The work of adhesion is the work to part them, or twice the metal's surface energy if that is less. The contact angle follows from it by the Young–Dupré equation.", "method": "r²SCAN+rVV10 with PAW at 450 eV, in the DFT code. The learned potential PET-MAD searched for the face's reconstruction and the film's placing, and DFT relaxed the lowest that it found, with the ceramic's lower half held and the film's outer layers rigid. There is no dipole correction. Each material's crystal and surface energy, and an insulator's band edges, were calculated once beforehand, and aren't among this design's timed runs.", "check_against_measurements": {"summary": "The work of adhesion was compared with published wetting, mostly read at second hand (Samsonov 1973, Passerone 2006 and 2007, and others). Nearly all is of liquid drops, whose works were divided by 0.78, the median ratio of the liquids' measured tensions to the calculated surface energies. On 18 pairs, changes were 1.21 J/m² off, against 1.36 for predicting none. All 18 were calculated to wet fully, though 13 were measured at over 90°, perhaps on oxidised faces. Each value is then twice the metal's surface energy, whatever the substrate. With one disputed pair, Cu on TiB₂, the method is no better than predicting no change. The height is unchecked. Those pairs are all on TiB₂, ZrB₂ and HfB₂, so the other borides are unchecked, as are films of Sb, Bi and compounds.", "properties": {"work of adhesion": {"bar": "missed, with an error in a change of 1.21 J/m² where at most 0.45 was allowed, and 55% of signs right where 80% were needed", "least_change_taken_as_resolved": "1.3 J/m²"}}}, "warnings": ["This face's ending names its highest atoms, or an ionic crystal's highest cation, which needn't make up its whole outer plane."], "work_of_adhesion_J_per_m2": 6.31, "work_to_part_J_per_m2": 6.31, "work_to_part_before_sides_relax_J_per_m2": 6.82, "work_to_part_by_PET_MAD_J_per_m2": 6.04, "given_back_as_sides_relax_J_per_m2": {"film": 0.32, "ceramic": 0.19}, "contact_angle_degrees": 15, "metal_surface_energy_J_per_m2": 3.21, "ceramic_surface_energy_mean_of_both_faces_J_per_m2": 3.58, "first_layer_above_highest_ceramic_atom_angstrom": 2.23, "first_layer_to_nearest_ceramic_atom": {"Re–W": {"least_angstrom": 2.56, "mean_angstrom": 2.65, "film_atoms": 14, "film_atoms_near_the_least": 14, "near_means_within_angstrom": 0.35}, "Re–B": {"least_angstrom": 3.37, "mean_angstrom": 3.79, "film_atoms": 14, "film_atoms_near_the_least": 5, "near_means_within_angstrom": 0.35}}, "in_the_top_angstrom_of_a_cell_of_the_bare_face": "4 W and 1 B", "area_angstrom2": 92.4, "film_principal_strains": [0.0459, -0.0379], "angle_as_laid_between_film_shortest_in_plane_bond_and_face_shortest_repeat_degrees": 0.0, "k_mesh": [5, 2, 1], "crystals": ["W₂B is indexed in I4/mcm, with a = 5.551 Å, c = 4.748 Å, as DFT relaxed it. It started from the Crystallography Open Database's entry 1511333, which PET-MAD relaxed first."], "structure_relaxed_by_PET_MAD": {"cell_angstrom": [[5.551, 0.0, 0.0], [0.0, 16.652, 0.0], [0.0, 0.0, 27.811]], "elements": ["W", "W", "W", "W", "W", "W", "W", "W", "W", "W", "W", "W", "B", "B", "B", "B", "B", "B", "W", "W", "W", "W", "W", "W", "W", "W", "W", "W", "W", "W", "B", "B", "B", "B", "B", "B", "W", "W", "W", "W", "W", "W", "W", "W", "W", "W", "W", "W", "B", "B", "B", "B", "B", "B", "W", "W", "W", "W", "W", "W", "W", "W", "W", "W", "W", "W", "B", "B", "B", "B", "B", "B", "Re", "Re", "Re", "Re", "Re", "Re", "Re", "Re", "Re", "Re", "Re", "Re", "Re", "Re", "Re", "Re", "Re", "Re", "Re", "Re", "Re", "Re", "Re", "Re", "Re", "Re", "Re", "Re", "Re", "Re", "Re", "Re", "Re", "Re", "Re", "Re", "Re", "Re", "Re", "Re", "Re", "Re", "Re", "Re", "Re", "Re", "Re", "Re", "Re", "Re", "Re", "Re", "Re", "Re", "Re", "Re"], "positions_angstrom": [[4.663, 14.874, 13.395], [4.593, 3.805, 13.388], [4.559, 9.266, 13.324], [0.913, 12.884, 13.366], [1.0, 1.821, 13.35], [0.902, 7.322, 13.34], [1.809, 15.754, 13.379], [1.79, 4.538, 13.342], [1.815, 10.079, 13.383], [3.695, 12.043, 13.352], [3.777, 1.005, 13.329], [3.725, 6.514, 13.367], [2.78, 13.89, 12.259], [2.802, 2.784, 12.171], [2.75, 8.314, 12.173], [0.013, 16.657, 12.12], [-0.006, 5.55, 12.113], [-0.012, 11.09, 12.183], [1.834, 12.046, 10.991], [1.862, 0.94, 10.978], [1.843, 6.484, 10.976], [3.715, 15.704, 11.0], [3.707, 4.619, 10.982], [3.699, 10.17, 10.978], [4.603, 12.948, 10.994], [4.626, 1.857, 10.973], [4.594, 7.395, 10.978], [0.958, 14.805, 10.999], [0.948, 3.7, 10.97], [0.924, 9.261, 10.981], [0.005, -0.006, 9.845], [-0.0, 5.55, 9.831], [-0.003, 11.106, 9.813], [2.777, 13.874, 9.794], [2.782, 2.776, 9.789], [2.767, 8.329, 9.804], [4.608, 14.82, 8.586], [4.608, 3.718, 8.586], [4.608, 9.269, 8.586], [0.943, 12.934, 8.586], [0.943, 1.833, 8.586], [0.943, 7.384, 8.586], [1.833, 15.71, 8.586], [1.833, 4.608, 8.586], [1.833, 10.159, 8.586], [3.718, 12.044, 8.586], [3.718, 0.943, 8.586], [3.718, 6.494, 8.586], [2.775, 13.877, 7.439], [2.775, 2.775, 7.439], [2.775, 8.326, 7.439], [0.0, 0.0, 7.448], [0.0, 5.551, 7.448], [0.0, 11.102, 7.448], [1.818, 12.063, 6.24], [1.818, 0.961, 6.24], [1.818, 6.512, 6.24], [3.733, 15.691, 6.24], [3.733, 4.589, 6.24], [3.733, 10.14, 6.24], [4.59, 12.92, 6.24], [4.59, 1.819, 6.24], [4.59, 7.369, 6.24], [0.961, 14.834, 6.24], [0.961, 3.732, 6.24], [0.961, 9.283, 6.24], [0.0, 16.652, 5.51], [0.0, 5.55, 5.51], [0.0, 11.101, 5.51], [2.776, 13.877, 5.5], [2.776, 2.775, 5.5], [2.776, 8.326, 5.5], [2.433, 17.337, 15.61], [5.287, 17.117, 15.49], [3.937, 19.484, 15.695], [2.959, 21.973, 15.616], [6.678, 19.69, 15.687], [5.723, 22.099, 15.43], [4.604, 24.438, 15.636], [3.388, 26.805, 15.616], [7.462, 24.465, 15.655], [6.071, 26.8, 15.687], [4.849, 29.242, 15.656], [3.495, 31.536, 15.723], [7.638, 29.062, 15.669], [6.405, 31.423, 15.649], [3.859, 16.482, 17.793], [6.626, 16.43, 17.831], [5.394, 18.761, 17.821], [4.333, 21.202, 17.801], [2.612, 18.83, 17.888], [7.074, 21.25, 17.831], [5.935, 23.596, 17.787], [4.678, 25.95, 17.871], [3.147, 23.575, 17.847], [7.458, 25.98, 17.846], [6.24, 28.355, 17.869], [5.024, 30.739, 17.9], [3.491, 28.34, 17.864], [7.794, 30.685, 17.897], [2.524, 17.245, 20.086], [5.299, 17.245, 20.086], [4.11, 19.624, 20.086], [2.92, 22.003, 20.086], [6.885, 19.624, 20.086], [5.696, 22.003, 20.086], [4.506, 24.382, 20.086], [3.317, 26.761, 20.086], [7.282, 24.382, 20.086], [6.092, 26.761, 20.086], [4.903, 29.14, 20.086], [3.713, 31.519, 20.086], [7.678, 29.14, 20.086], [6.489, 31.519, 20.086], [3.846, 16.452, 22.311], [6.621, 16.452, 22.311], [5.432, 18.831, 22.311], [4.242, 21.21, 22.311], [2.656, 18.831, 22.311], [7.017, 21.21, 22.311], [5.828, 23.589, 22.311], [4.638, 25.968, 22.311], [3.053, 23.589, 22.311], [7.414, 25.968, 22.311], [6.224, 28.347, 22.311], [5.035, 30.726, 22.311], [3.449, 28.347, 22.311], [7.81, 30.726, 22.311]]}, "structure_relaxed_by_DFT": {"cell_angstrom": [[5.551, 0.0, 0.0], [0.0, 16.652, 0.0], [0.0, 0.0, 27.811]], "elements": ["W", "W", "W", "W", "W", "W", "W", "W", "W", "W", "W", "W", "B", "B", "B", "B", "B", "B", "W", "W", "W", "W", "W", "W", "W", "W", "W", "W", "W", "W", "B", "B", "B", "B", "B", "B", "W", "W", "W", "W", "W", "W", "W", "W", "W", "W", "W", "W", "B", "B", "B", "B", "B", "B", "W", "W", "W", "W", "W", "W", "W", "W", "W", "W", "W", "W", "B", "B", "B", "B", "B", "B", "Re", "Re", "Re", "Re", "Re", "Re", "Re", "Re", "Re", "Re", "Re", "Re", "Re", "Re", "Re", "Re", "Re", "Re", "Re", "Re", "Re", "Re", "Re", "Re", "Re", "Re", "Re", "Re", "Re", "Re", "Re", "Re", "Re", "Re", "Re", "Re", "Re", "Re", "Re", "Re", "Re", "Re", "Re", "Re", "Re", "Re", "Re", "Re", "Re", "Re", "Re", "Re", "Re", "Re", "Re", "Re"], "positions_angstrom": [[4.662, 14.872, 13.386], [4.597, 3.813, 13.38], [4.541, 9.251, 13.316], [0.914, 12.885, 13.352], [1.021, 1.833, 13.322], [0.868, 7.32, 13.328], [1.814, 15.747, 13.351], [1.767, 4.57, 13.312], [1.803, 10.066, 13.384], [3.686, 12.038, 13.341], [3.789, 1.031, 13.328], [3.74, 6.508, 13.341], [2.791, 13.88, 12.25], [2.805, 2.801, 12.178], [2.733, 8.312, 12.176], [0.012, 16.642, 12.14], [-0.016, 5.548, 12.082], [-0.012, 11.091, 12.196], [1.826, 12.049, 10.972], [1.849, 0.946, 10.96], [1.835, 6.494, 10.962], [3.723, 15.698, 10.983], [3.708, 4.603, 10.956], [3.708, 10.163, 10.956], [4.607, 12.94, 10.969], [4.623, 1.838, 10.957], [4.578, 7.391, 10.957], [0.972, 14.808, 10.981], [0.958, 3.709, 10.949], [0.927, 9.274, 10.967], [0.002, -0.01, 9.827], [-0.002, 5.554, 9.825], [-0.003, 11.106, 9.8], [2.781, 13.875, 9.791], [2.784, 2.772, 9.787], [2.761, 8.332, 9.795], [4.608, 14.82, 8.586], [4.608, 3.718, 8.586], [4.608, 9.269, 8.586], [0.943, 12.934, 8.586], [0.943, 1.833, 8.586], [0.943, 7.384, 8.586], [1.833, 15.71, 8.586], [1.833, 4.608, 8.586], [1.833, 10.159, 8.586], [3.718, 12.044, 8.586], [3.718, 0.943, 8.586], [3.718, 6.494, 8.586], [2.775, 13.877, 7.439], [2.775, 2.775, 7.439], [2.775, 8.326, 7.439], [0.0, 0.0, 7.448], [0.0, 5.551, 7.448], [0.0, 11.102, 7.448], [1.818, 12.063, 6.24], [1.818, 0.961, 6.24], [1.818, 6.512, 6.24], [3.733, 15.691, 6.24], [3.733, 4.589, 6.24], [3.733, 10.14, 6.24], [4.59, 12.92, 6.24], [4.59, 1.819, 6.24], [4.59, 7.369, 6.24], [0.961, 14.834, 6.24], [0.961, 3.732, 6.24], [0.961, 9.283, 6.24], [0.0, 16.652, 5.51], [0.0, 5.55, 5.51], [0.0, 11.101, 5.51], [2.776, 13.877, 5.5], [2.776, 2.775, 5.5], [2.776, 8.326, 5.5], [2.477, 17.342, 15.564], [5.321, 17.1, 15.465], [4.046, 19.477, 15.717], [2.949, 21.944, 15.622], [6.752, 19.667, 15.636], [5.69, 22.056, 15.454], [4.622, 24.407, 15.626], [3.388, 26.784, 15.592], [7.46, 24.428, 15.621], [6.087, 26.789, 15.707], [4.814, 29.239, 15.619], [3.497, 31.538, 15.734], [7.602, 29.05, 15.662], [6.43, 31.428, 15.622], [3.929, 16.465, 17.77], [6.697, 16.435, 17.784], [5.495, 18.776, 17.796], [4.352, 21.194, 17.805], [2.708, 18.821, 17.865], [7.109, 21.196, 17.766], [5.965, 23.571, 17.772], [4.707, 25.94, 17.834], [3.169, 23.565, 17.807], [7.482, 25.956, 17.796], [6.278, 28.338, 17.853], [5.088, 30.711, 17.846], [3.525, 28.331, 17.804], [7.857, 30.682, 17.889], [2.533, 17.23, 20.054], [5.308, 17.23, 20.054], [4.119, 19.609, 20.054], [2.929, 21.988, 20.054], [6.894, 19.609, 20.054], [5.705, 21.988, 20.054], [4.515, 24.366, 20.054], [3.326, 26.745, 20.054], [7.291, 24.366, 20.054], [6.101, 26.745, 20.054], [4.912, 29.124, 20.054], [3.722, 31.503, 20.054], [7.687, 29.124, 20.054], [6.498, 31.503, 20.054], [3.854, 16.437, 22.279], [6.63, 16.437, 22.279], [5.44, 18.816, 22.279], [4.251, 21.195, 22.279], [2.665, 18.816, 22.279], [7.026, 21.195, 22.279], [5.837, 23.574, 22.279], [4.648, 25.952, 22.279], [3.062, 23.574, 22.279], [7.423, 25.952, 22.279], [6.234, 28.331, 22.279], [5.044, 30.71, 22.279], [3.458, 28.331, 22.279], [7.819, 30.71, 22.279]]}, "run_times": ["search of a film's placings with PET-MAD (128 atoms): 112 s on 16 vCPUs (AMD EPYC).", "r²SCAN+rVV10 relaxation of a slab, 5 runs (56 to 128 atoms): 34 to 748 s each on 16 vCPUs (AMD EPYC)."]}